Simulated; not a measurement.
{"formula": "Ag2CoF6", "space_group": "P2_1/c", "property": "orbital make-up of the electronic states", "method": {"name": "r²SCAN+U (U = 2.3 eV on Co), with Löwdin's projections of the states", "program": "our DFT code", "known_error": "In our tests on eleven compounds of Cr to Ni, VASP's U, which acts on other orbitals than our DFT code's, gave the d states 1 to 9 points more of the valence edge, in one made the lowest empty state another band's, and moved the d states' centre up by up to 0.4 eV and the anion's p down by up to 0.6 in the five where those were compared, while another choice of orbitals often changes a share by 10 to 60% of itself."}, "notes": ["Our DFT code projects the states on free atoms' orbitals, made orthogonal by Löwdin's method, and our own script averages over energy, so counts and shares are approximate.", "A shell's centre is the mean energy of the middle 80% of its filled states, over all its element's atoms, and its marks are the means around their 10% and 90% points. Its count includes its share of the bonds, so a formally empty shell has one too.", "What a shell has below the lowest energy that is counted, as in the 2s bands of N, O and F, is left out, so its count can be short.", "Energies are from the valence-band top, and states are counted down to −12 eV. A shell may have gaps between its marks, so its centre is a mean and needn't be a level. Weight in a distant band can pull a mark far out, and the centre too.", "The U lowers the filled states of the shell that it acts on and raises the empty ones, so these figures depend on its size.", "The shares of the highest filled and the lowest empty state are means over any states that are degenerate with them. Those within 0.3 eV can differ, since a flatter band nearby can outweigh that state.", "The rest of the states lies in shells that aren't named, such as most elements' outer s, or in no orbital, as between the atoms. Most metals' empty p shells aren't projected on, so their neighbours' counts and shares take in part of that weight.", "The remaining notes are on the crystal's structure and ground state.", "A non-collinear magnetic order, of which none was calculated, may be lower.", "r²SCAN+U can choose the wrong magnetic order, or give one to a crystal that really has none."], "caution": "The crystal's structure or ground state is in some doubt; see the notes after the results.", "values": {"filled_shells": {"Ag 4d": {"electrons_per_atom": 9.6, "centre_eV": -1.48, "lower_mark_eV": -4.0, "upper_mark_eV": -0.4}, "Co 3d": {"electrons_per_atom": 6.6, "centre_eV": -5.28, "lower_mark_eV": -7.4, "upper_mark_eV": -1.7}, "F 2p": {"electrons_per_atom": 5.7, "centre_eV": -3.53, "lower_mark_eV": -5.3, "upper_mark_eV": -1.4}}, "shares_within_0.3_eV_of_the_valence_band_top_percent": {"Ag 4d": 71, "F 2p": 25, "Co 3d": 2, "the rest": 2}, "shares_within_0.3_eV_of_the_conduction_band_bottom_percent": {"Ag 4d": 66, "F 2p": 32, "Co 3d": 1, "the rest": 1}, "shares_of_the_highest_filled_state_percent": {"Ag 4d": 71, "F 2p": 23, "Co 3d": 4, "the rest": 2}, "shares_of_the_lowest_empty_state_percent": {"Ag 4d": 68, "F 2p": 30, "the rest": 1}}, "structure": {"cell": {"a": 5.527, "b": 8.492, "c": 6.516, "beta": 123.5}, "sites": [["Ag", "4e", 0.296, 0.1196, 0.7133], ["Co", "2a", 0, 0, 0], ["F", "4e", 0.0866, 0.018, 0.3393], ["F", "4e", 0.2169, 0.6797, 0.5868], ["F", "4e", 0.3404, 0.1244, 0.0758]], "relaxed_in": "r²SCAN+U (U = 2.3 eV on Co)", "starting_structure": "a calculated one from the Alexandria database"}, "ground_state": {"method": "r²SCAN+U", "program": "our DFT code", "energy_above_hull_meV_per_atom": 64, "magnetic_order": "antiferromagnetic"}, "notes_on_the_results": {"notes": ["The remaining notes are on the crystal's structure and ground state.", "Another structure of this formula, one built by analogy with a form of Ag₂RhF₆, in space group P4_2/mnm, lies 40 meV per atom below the crystal.", "The electrons with a U may settle in several states, and this is the lowest that a search found in this cell.", "The crystal has moments on Ag, which has no U, and in our tests on such compounds the gap in r²SCAN+U was typically a third of HSE06's."]}, "run_times": {"this_property": ["Our DFT code, r²SCAN+U single point with density of states (36 atoms, 80 k-points, 378-point k-mesh for the density of states, spin-polarised): 6.6 min on 16 vCPUs (AMD EPYC)."]}}